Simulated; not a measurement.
{"formula": "ScPS4", "space_group": "P2_1/c", "property": "band gap under pressure", "method": {"name": "r²SCAN+rVV10, from cells of slightly less and more volume with the shape and atoms relaxed, at 0 K", "program": "dft", "known_error": "In our tests of r²SCAN on nine mostly stiff crystals without moments, the gap's dE/d ln V was on average 1.0 eV from the measured one and its dE/dP 7 meV per GPa, though a soft crystal's error per GPa can be many times that."}, "notes": ["Its molecules, chains or layers are only weakly bound to one another, so the modulus, and any slope per GPa, is rough.", "The remaining notes are on the crystal's structure and ground state.", "The gap in r²SCAN+rVV10 is typically 20 to 30% too narrow, by our tests."], "caution": "Some of these results are doubtful; see the notes after them.", "values": {"gap_slope_with_pressure_meV_per_GPa": -14.9, "gap_slope_with_log_volume_eV": 0.34, "least_direct_gap_slope_with_log_volume_eV": 0.34, "hydrostatic_bulk_modulus_GPa": 22.9}, "structure": {"cell": {"a": 7.952, "b": 6.361, "c": 12.188, "beta": 121.79}, "sites": [["Sc", "4e", 0.0598, 0.1735, 0.1663], ["P", "4e", 0.1939, 0.2275, 0.4645], ["S", "4e", 0.0953, 0.7259, 0.5876], ["S", "4e", 0.2281, 0.5442, 0.8862], ["S", "4e", 0.2504, 0.0518, 0.8658], ["S", "4e", 0.3673, 0.2425, 0.657]], "relaxed_in": "r²SCAN+rVV10", "starting_structure": "a calculated one from the Open Quantum Materials Database"}, "ground_state": {"method": "r²SCAN+rVV10", "program": "dft", "energy_above_hull_meV_per_atom": 0, "band_gap_eV": 2.02, "magnetic_order": "none"}, "notes_on_the_results": {"notes": ["With 2% less and more volume (steps of 0.02 in ln V), and the shape and atoms relaxed, the pressure changes by +0.51 and −0.41 GPa, which is a bulk modulus of 22.9 GPa. Each 1% of volume changes a by 0.54%, b by 0.19% and c by 0.13%, and the angles too.", "The r²SCAN+rVV10 gap changes by −6 meV when squeezed and by +7 meV when stretched, so dE/d ln V is 0.34 eV and dE/dP is −14.9 meV per GPa.", "The gap stays direct, so the least direct gap has nearly the same slope.", "A slope of under 1 eV in the volume is within the method's error, so even its sign is unsure."]}, "run_times": {"this_property": ["r²SCAN+rVV10 relaxation in a fixed cell, 9 runs (24 atoms, 72 k-points): from 9 s (1 step) to 31 s (5 steps) on 16 vCPUs (AMD EPYC), summing to 3.3 min.", "r²SCAN+rVV10 single point with band energies, 3 runs (24 atoms, 18 k-points, bands at 38 k-points): 11 to 13 s each on 16 vCPUs (AMD EPYC), summing to 36 s.", "Together these used 62 vCPU-minutes."]}}